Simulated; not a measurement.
{"formula": "Pd12GaBi3", "space_group": "P4/mmm", "property": "relaxed structure and formation energy", "method": {"name": "r²SCAN", "program": "dft", "known_error": "On alloys and other crystals with few anions or none in our tests, it missed measured formation enthalpies by 0.05 eV per atom and volumes by 1.5% on average. Its competing phases and elements may have used any of our builds. Put on one zero, their energies agreed within 0.13 meV per atom in nine of ten, but about one magnetic run in fifty ended in another state."}, "notes": ["A learned potential took the relaxation's first steps, and DFT finished it. No distortion of lower symmetry was looked for, except any that an order of spins or orbitals brings, so the crystal may be unstable against one.", "The hull is built from a list of measured and predicted phases of these elements, in the same method. Most of those were relaxed by a learned potential and then loosely by DFT, which in a few left the potential's cell as it was.", "In our tests the cohesive energies of 22 transition metals missed by 0.4 eV per atom on average, and a compound carries its elements' errors in proportion.", "Without spin–orbit coupling, which lowers free atoms of Tl, Pb, Bi and Po, the cohesive energy is too high.", "The states at the Fermi level are averaged over about 0.1 eV.", "A label such as Pd1 counts that element's sites, in the structure's order.", "The formation energy is relative to fcc Pd (ferromagnetic in r²SCAN, unlike the real metal; the moments lower that metal by about 10 meV per Pd atom), α-Ga and rhombohedral Bi.", "Our list of phases has no other structure of this formula, so none was compared."], "values": {"formation_energy_eV_per_atom": -0.292, "energy_above_hull_meV_per_atom": 16, "cohesive_energy_eV_per_atom": 3.97, "band_gap_eV": 0.0, "states_at_fermi_level_per_eV_per_atom": 0.48, "unenhanced_sommerfeld_coefficient_mJ_per_K2_per_mol_of_atoms": 1.13, "density_g_per_cm3": 12.35, "volume_Å3_per_atom": 16.58, "magnetic_order": "none", "formation_energy_with_spin_orbit_eV_per_atom": -0.251, "band_gap_with_spin_orbit_eV": 0.0, "states_at_fermi_level_with_spin_orbit_per_eV_per_atom": 0.47, "dimensions_of_bonding": 3, "is_polar": false, "nearest_neighbours_Å": {"Pd–Ga": 2.73, "Pd–Pd": 2.73, "Pd–Bi": 2.86}, "neighbours": {"Pd1": "8 Pd at 2.73 Å and 4 Ga at 2.88 Å [cuboctahedron]", "Pd2 and Pd3": "4 Bi at 2.88 Å and 8 Pd at 2.87 to 2.94 Å [cuboctahedron]", "Pd4": "8 Pd (2 at 2.73, 4 at 2.88 and 2 at 2.94 Å), 2 Ga at 2.73 Å and 2 Bi at 2.86 Å [cuboctahedron]", "Pd5": "8 Pd (2 at 2.87, 4 at 2.88 and 2 at 2.89 Å) and 4 Bi (2 at 2.89 and 2 at 2.94 Å) [cuboctahedron]", "Ga": "12 Pd (8 at 2.73 and 4 at 2.88 Å) [cuboctahedron]", "Bi1 and Bi2": "12 Pd at 2.86 to 2.94 Å [cuboctahedron]"}, "shortest_distances_of_other_pairs_Å": {"Ga–Bi": 3.83}, "lowest_mixture_of_other_formulas": [{"formula": "Pd3Bi", "space_group": "Pmma", "share_of_atoms": 0.7, "formation_energy_eV_per_atom": -0.239, "structure_is_from": "the Materials Project"}, {"formula": "Pd13Ga5", "space_group": "C2/m", "share_of_atoms": 0.225, "formation_energy_eV_per_atom": -0.558, "structure_is_from": "the Materials Project"}, {"formula": "Pd5Bi", "space_group": "C2/m", "share_of_atoms": 0.075, "formation_energy_eV_per_atom": -0.195, "structure_is_from": "Alexandria"}], "energy_above_that_mixture_meV_per_atom": 16}, "structure": {"cell": {"a": 4.068, "c": 16.03}, "sites": [["Pd", "1a", 0, 0, 0], ["Pd", "1b", 0, 0, 0.5], ["Pd", "2g", 0, 0, 0.2452], ["Pd", "4i", 0, 0.5, 0.1131], ["Pd", "4i", 0, 0.5, 0.3717], ["Ga", "1c", 0.5, 0.5, 0], ["Bi", "1d", 0.5, 0.5, 0.5], ["Bi", "2h", 0.5, 0.5, 0.239]], "relaxed_in": "r²SCAN", "before_relaxation": {"source": "a calculated one from the Alexandria database", "space_group": "P4/mmm", "cell": {"a": 4.102, "c": 16.193}, "sites": [["Pd", "1a", 0, 0, 0], ["Pd", "1b", 0, 0, 0.5], ["Pd", "2g", 0, 0, 0.2457], ["Pd", "4i", 0, 0.5, 0.1136], ["Pd", "4i", 0, 0.5, 0.3718], ["Ga", "1c", 0.5, 0.5, 0], ["Bi", "1d", 0.5, 0.5, 0.5], ["Bi", "2h", 0.5, 0.5, 0.2389]]}}, "notes_on_the_results": {"notes": ["The values with spin–orbit coupling rest on a further run, with no atom moved. All the others leave it out. In our tests on four compounds of Pb, formation energies lay 0.12 eV per atom below measured enthalpies on average without the coupling, and 0.03 below with it. The coupling's change in the states at the Fermi level is only rough, above all near a band's edge, since its tetrahedra aren't corrected for the bands' curvature.", "The relaxed crystal is itself among the listed phases, one from Alexandria.", "No lower state came from starting with parallel spins."]}, "run_times": {"relaxation_and_ground_state": ["The learned potential PET-MAD, first guess at the structure, which DFT may not use (16 atoms): 10 s on 4 vCPUs (Intel Xeon).", "r²SCAN single point, 4 runs (16 atoms): from 17 s (144 k-points, light settings) to 31 s (144 k-points, spin-polarised, light settings) on 4 vCPUs (AMD EPYC), summing to 95 s.", "r²SCAN single point (16 atoms, 768 k-points): 16 s on 16 vCPUs (AMD EPYC).", "r²SCAN relaxation (16 atoms, 243 k-points, 5 steps): 18 s on 16 vCPUs (AMD EPYC).", "r²SCAN single point with band energies (16 atoms, 196 k-points, bands at 103 k-points): 20 s on 16 vCPUs (AMD EPYC).", "r²SCAN single point with density of states (16 atoms, 98 k-points, 784-point k-mesh for the density of states): 22 s on 16 vCPUs (Intel Xeon).", "r²SCAN+SOC single point with density of states (16 atoms, 98 k-points, 784-point k-mesh for the density of states): 58 s on 16 vCPUs (AMD EPYC).", "Together these used 43 vCPU-minutes."]}}